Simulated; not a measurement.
{"formula": "FeNi2Au", "space_group": "Pmmm", "property": "magnetic ground state among collinear orders", "method": {"name": "r²SCAN", "program": "dft", "known_error": "On metals of V to Ni other than oxides and halides in our tests, it told rightly whether a magnet has a net moment or is an antiferromagnet in 82 of 96, made strong magnets' net moments 14% too large on average, and gave moments to 13 of 22 that have no magnetic order. Its competing phases and elements may have used any of our builds. Put on one zero, their energies agreed within 0.13 meV per atom in nine of ten, but about one magnetic run in fifty ended in another state."}, "notes": ["The moments are spins alone, and a site's is that within a sphere whose radius is about 0.4 of its atom's shortest bond.", "The values with spin–orbit coupling rest on a further run, with no atom moved and the spins started along c. All the others leave it out.", "Moments that are too large can reverse the polarisation's sign, as they do in iron.", "r²SCAN puts the magnetic metals Cr, Fe and Co too low in energy beside many of their compounds, so one that has been made can seem unstable, most of all where that element is among its competing phases.", "In our tests r²SCAN made most magnetic metals' net moments too large, a few by over half. A weak moment can be several times too large, and even a large one may not be real."], "caution": "Some of these results are doubtful; see the notes after them.", "values": {"magnetic_order": "ferromagnetic", "kind_of_order_is_decided_in_this_method": true, "net_moment_μB_per_formula_unit": 4.53, "magnetisation_T": 1.04, "site_moments_μB": {"Fe": 3.19, "Ni": 0.78}, "spin_polarisation_at_fermi_level_percent": -42, "with_spin_orbit": {"sizes_of_spin_moments_μB": {"Fe": 3.19, "Ni": 0.78}, "net_spin_moment_μB_per_formula_unit": 4.53}, "without_it_on_the_same_k_points": {"sizes_of_spin_moments_μB": {"Fe": 3.19, "Ni": 0.78}, "net_spin_moment_μB_per_formula_unit": 4.54}, "list_of_orders": [{"order": "parallel spins", "energy_meV_per_magnetic_atom": 0}, {"order": "spins opposed in none of the Fe–Fe pairs at 2.76 Å, none at 3.23 Å and half at 5.71 Å", "energy_meV_per_magnetic_atom": 5.5}, {"order": "spins opposed in none of the Fe–Fe pairs at 2.76 Å, none at 3.23 Å and all at 5.71 Å", "energy_meV_per_magnetic_atom": 11.8}, {"order": "spins opposed in half of the Fe–Fe pairs at 2.76 Å, none at 3.23 Å and all at 5.71 Å", "energy_meV_per_magnetic_atom": 67}, {"order": "spins opposed in all of the Fe–Fe pairs at 2.76 Å, none at 3.23 Å and none at 5.71 Å", "energy_meV_per_magnetic_atom": 98}]}, "structure": {"cell": {"a": 2.756, "b": 3.228, "c": 5.723}, "sites": [["Fe", "1a", 0, 0, 0], ["Ni", "2t", 0.5, 0.5, 0.2178], ["Au", "1c", 0, 0, 0.5]], "relaxed_in": "r²SCAN", "starting_structure": "a calculated one from the Alexandria database"}, "ground_state": {"method": "r²SCAN", "program": "dft", "energy_above_hull_meV_per_atom": 78}, "notes_on_the_results": {"notes": ["By their coarse meshes of k-points, the list's energies can be several meV off.", "The polarisation is averaged over about 0.1 eV, and is negative since it favours the minority spin.", "This is the lowest state found from 13 collinear starts. The list's distances and energies, per Fe or Ni atom, are from rougher runs with fewer k-points, on the structure relaxed from parallel spins. One opposed order ends in a cell of another shape, which differs from this one by a strain of up to 10%, and lies 8.7 meV per Fe or Ni atom above this state. That isn't a coupling of the spins. An order that turns over less often, as with two layers up and two down, or unevenly, as with one spin in four, lies closer to parallel spins, at +4.2 meV per Fe or Ni atom with the full k-points, but isn't counted as the best other state. The list leaves out further states, from +104 up."]}}